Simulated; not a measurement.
{"formula": "TaMn4Ir", "space_group": "F-43m", "property": "a calculation that gave no result", "of": {"calculation": "magnetocrystalline anisotropy", "settings": {"functional": "r2SCAN", "self-consistent": false}}, "method": {"name": "magnetocrystalline anisotropy, for the crystal as relaxed in r²SCAN", "program": "dft"}, "notes": ["The remaining notes are on the crystal's structure and ground state.", "r²SCAN can give a metal moments that are too large, or that the real one lacks, and can choose the wrong order."], "caution": "The crystal's structure or ground state is in some doubt; see the notes after the results.", "structure": {"cell": {"a": 6.879}, "sites": [["Ta", "4a", 0, 0, 0], ["Mn", "16e", 0.6234, 0.6234, 0.6234], ["Ir", "4c", 0.25, 0.25, 0.25]], "relaxed_in": "r²SCAN", "starting_structure": "a calculated one from the Alexandria database"}, "ground_state": {"method": "r²SCAN", "program": "dft", "energy_above_hull_meV_per_atom": 174, "magnetic_order": "antiferromagnetic"}, "notes_on_the_results": {"notes": ["The anisotropy is not settled, since the spins' response to spin–orbit coupling comes out unstable. An unstable response may be the method's fault, or the calculated collinear order may be no minimum.", "The remaining notes are on the crystal's structure and ground state.", "In its magnetic order, a distortion strains the crystal by up to 1.1% and shifts atoms by up to 0.05 Å, which is averaged out in the structure that is given."]}, "run_times": {"this_calculation": ["r²SCAN single point with force-theorem magnetic anisotropy, stopped by an error, 3 runs (12 atoms, 256 k-points, spin-polarised): 46 to 83 s each on 16 vCPUs (AMD EPYC), summing to 3.2 min."]}}